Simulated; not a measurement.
{"formula": "Ta6Mn7", "space_group": "R-3m", "property": "magnetic ground state among collinear orders", "method": {"name": "r²SCAN", "program": "dft", "known_error": "On metals of V to Ni other than oxides and halides in our tests, it told rightly whether a magnet has a net moment or is an antiferromagnet in 82 of 96, made strong magnets' net moments 14% too large on average, and gave moments to 13 of 22 that have no magnetic order. Its competing phases and elements may have used any of our builds. Put on one zero, their energies agreed within 0.13 meV per atom in nine of ten, but about one magnetic run in fifty ended in another state."}, "notes": ["The moments are spins alone, and a site's is that within a sphere whose radius is about 0.4 of its atom's shortest bond.", "A label such as Ta1 counts that element's sites, in the structure's order.", "The values with spin–orbit coupling rest on a further run, with no atom moved and the spins started along c. All the others leave it out.", "Plain r²SCAN's moments in the antiferromagnetic metals that we tested were about right where the measured ones are large, but 1 to 2 μB too high where those are about 2 μB or less. Plain r²SCAN also gives moments, small or large, to many metals that have no magnetic order."], "caution": "Some of these results are doubtful; see the notes after them.", "values": {"magnetic_order": "antiferromagnetic", "kind_of_order_is_decided_in_this_method": true, "net_moment_μB_per_formula_unit": 0.0, "site_moments_μB": {"Ta1": [0.21, -0.21], "Ta2": [0.08, -0.08], "Ta3": [0.04, -0.04], "Mn1": [2.67, -2.67], "Mn2": [2.64, -2.64, 2.59, -2.59]}, "with_spin_orbit": {"sizes_of_spin_moments_μB": {"Ta": {"from": 0.04, "to": 0.21}, "Mn": 2.61}}, "without_it_on_the_same_k_points": {"sizes_of_spin_moments_μB": {"Ta": {"from": 0.04, "to": 0.21}, "Mn": 2.61}}, "list_of_orders": [{"order": "the ground state's order (spins opposed in all of the Mn1–Mn2 pairs at 2.45 Å, 2/3 of the Mn2–Mn2 pairs at 2.46 Å, none at 2.51 Å, none at 4.90 Å, 1/3 at 4.94 Å and 2/3 at 4.97 Å)", "energy_meV_per_magnetic_atom": -8.3}, {"order": "spins opposed in 2/3 of the Mn1–Mn2 pairs at 2.45 Å, none of the Mn2–Mn2 pairs at 2.46 Å, 2/3 at 2.51 Å, none at 4.90 Å, 1/3 at 4.94 Å and 2/3 at 4.97 Å", "energy_meV_per_magnetic_atom": -2.4}, {"order": "spins opposed in all of the Mn1–Mn2 pairs at 2.45 Å, none of the Mn2–Mn2 pairs at 2.46 Å, none at 2.51 Å, none at 4.90 Å, none at 4.94 Å and none at 4.97 Å", "energy_meV_per_magnetic_atom": 0}]}, "structure": {"cell": {"a": 4.975, "c": 27.131}, "sites": [["Ta", "6c", 0, 0, 0.1632], ["Ta", "6c", 0, 0, 0.3518], ["Ta", "6c", 0, 0, 0.4525], ["Mn", "3a", 0, 0, 0], ["Mn", "18h", 0.1636, 0.8364, 0.7411]], "relaxed_in": "r²SCAN", "starting_structure": "a calculated one from the Alexandria database"}, "ground_state": {"method": "r²SCAN", "program": "dft", "energy_above_hull_meV_per_atom": 36}, "notes_on_the_results": {"notes": ["By their coarse meshes of k-points, the list's energies can be several meV off.", "Spins are opposed in 2/3 of the Mn2–Mn2 pairs at 2.44 Å and in all of the Mn1–Mn2 pairs at 2.49 Å.", "This is the lowest state found from 27 collinear starts. The list's distances and energies, per Mn, are from rougher runs with fewer k-points, on the structure relaxed from parallel spins. With the two compared states relaxed and with the full k-points, this state lies 41 meV per Mn below the state that parallel spins led to. Some spins of a parallel start turned over by themselves, so there is no relaxed parallel state to compare with. The list leaves out further states, from +8.2 up.", "In its magnetic order, a distortion strains the crystal by up to 0.9% and shifts atoms by up to 0.06 Å, which is averaged out in the structure that is given."]}}